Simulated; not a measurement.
{"formula": "K2TlNpO6", "space_group": "Fm-3m", "property": "spin–orbit splittings at the band edges", "method": {"name": "r²SCAN with spin–orbit coupling", "program": "dft", "known_error": "In our tests on 11 semiconductors with no atom heavier than tellurium, r²SCAN's split-off energies were typically 5% under the measured ones (in Carrier and Wei, arXiv:cond-mat/0403409), while its gaps are usually too narrow, and its spin splittings have had only one test against measurement (Sakano et al., arXiv:1205.3005)."}, "notes": ["The bands, and so the gap, were made self-consistent with spin–orbit coupling, with no atom moved.", "The crystal has an inversion, which with time reversal keeps every level twofold, so no band's spins are split.", "The remaining notes are on the crystal's structure and ground state.", "The ground state's two gaps alone don't show whether spin–orbit coupling has inverted the bands.", "Where empty 5f levels set the gap, that in r²SCAN can be far narrower than a hybrid functional's, and we haven't tested it against measurement.", "With spin–orbit coupling a gap in r²SCAN is usually too narrow, unless the bands are inverted, so it needn't be nearer the real one than the gap without."], "values": {"r²SCAN_gap_without_the_coupling_eV": 1.14, "r²SCAN_gap_with_the_coupling_eV": 0.78, "valence_top_at": "L", "conduction_bottom_at": "X", "valence_spin_splitting_meV": 0, "valence_spin_splitting_coefficient_α_eV_Å": 0, "conduction_spin_splitting_meV": 0, "conduction_spin_splitting_coefficient_α_eV_Å": 0}, "structure": {"cell": {"a": 8.497}, "sites": [["K", "8c", 0.25, 0.25, 0.25], ["Tl", "4a", 0, 0, 0], ["Np", "4b", 0.5, 0.5, 0.5], ["O", "24e", 0.2639, 0, 0]], "relaxed_in": "r²SCAN", "starting_structure": "a calculated one from the Alexandria database"}, "ground_state": {"method": "r²SCAN", "program": "dft", "energy_above_hull_meV_per_atom": 46, "magnetic_order": "none"}, "notes_on_the_results": {"notes": ["Without the coupling, neither edge is a threefold level that lies clear of the other bands, so no split-off energy is given."]}, "run_times": {"this_property": ["r²SCAN+SOC single point with band energies (10 atoms, 4×4×4 k-mesh, with a search for the band edges over many further k-points): 24 s on 16 vCPUs (Intel Xeon)."]}}